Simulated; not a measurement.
{"material": "Be₂Fe on GaN(0001)", "family": "contacts to nitride semiconductors", "design": {"semiconductor": "GaN", "face": "(0001)", "contact": "Be2Fe"}, "name": "Be₂Fe on GaN(0001)", "semiconductor": "GaN", "semiconductor_face": "(0001)", "contact": "Be2Fe", "contact_structure": "relaxed from COD 7221338", "contact_space_group": "P6_3/mmc", "spin": "parallel moments", "terminating_element": null, "segregated_element": null, "method": "Periodic cells of alternating semiconductor and contact, each with two interfaces and its own orientation of the contact, which takes the strain. The learned potential PET-MAD chose each cell's endings and arrangement. Our DFT code then relaxed all but the semiconductor's middle in r²SCAN (PAW, 480 eV). A barrier joins r²SCAN's Fermi level to the bulk's HSE06 band edges through the electrostatic potential in that middle, with spin–orbit coupling in the valence edge. It is the named face's, and the interface energy is the mean of that face's and the opposite one's. The interface energy is against the bulk semiconductor and the strained contact, whose strain energy is the learned potential's, at the chemical potentials given, which are in the middle of any range that is left free, and against the pure element for any added atoms. That with no reservoir has each cell at the potentials that favour it least, of those that the two crystals allow. A relaxation has settled once its forces are under 0.12 eV/Å and the next step promises under 0.03 eV, or once they are under 0.35 eV/Å and two steps have gained under 0.03 eV.", "check_against_measurements": {"summary": "This method failed its comparison with measurements on such contacts. Against published electron barriers of 13 contacts on GaN and AlN, it was 1.16 eV off (root mean square), though studies of n-type and p-type layers differ by more than that among themselves. Within one study, the difference between two contacts was 1.00 eV off, which is worse than the 0.42 eV of predicting none. AlGaN₂, BN, most compounds and interface energies are unchecked. That comparison came before the search was made to favour stoichiometric faces, and a rerun of most of its cases was still worse than predicting none. The calculated gaps of GaN and AlN are 3.15 and 5.61 eV, against a measured 3.43 (Liu et al., MRS Proceedings) and 6.02 (Physical Review B 82, 075208, 2010). So these values are this method's, and aren't known to be a real contact's.", "properties": {}}, "notes": ["on this polar face the barrier is rough, as the potential's slope in the semiconductor's middle is followed in a straight line to the face", "every interface is clean and at 0 K; the search lets the outer 3 to 4 Å of each crystal mix, which for a reactive metal can take up most or all of the contact, as that may be only 11 Å thick", "the search is short and can miss the lowest arrangement, and the barriers have no image lowering or band bending", "the k-mesh is shifted to leave out the zone's centre, so states at a band's very edge aren't sampled; a negative barrier means that the Fermi level lies in the band, and its size is rough", "VASP supplied the band edges' small steps from the k-mesh to the true extrema, and the spin–orbit shift", "in choosing the cells, any more or less N than a stoichiometric face has was priced at whichever end of the semiconductor's range of chemical potentials favours it least", "the learned potential has no spin; in r²SCAN the moments were set parallel and no other order was tried, though the real crystal may be antiferromagnetic or nonmagnetic", "the search could add or remove outer atoms, so the element that meets the contact needn't be the one that usually ends this face"], "caution": "Some of these results are doubtful; see the notes after them.", "electron_barrier_eV": 0.43, "hole_barrier_eV": 2.72, "hse06_band_gap_eV": 3.15, "interface_energy_J_per_m2": 1.05, "interface_energy_with_no_reservoir_J_per_m2": 1.95, "values_are": "means over the cells", "cells_without_a_result": 0, "barrier_standard_error_eV": 0.27, "barrier_standard_error_is": "from the 0.27 eV by which such a contact's cells usually scatter", "chemical_potentials_against_the_elements_eV": {"Ga": -0.65, "N": -0.65, "Be": -0.17, "Fe": -0.35}, "cells": [{"contact_face": "(0001)", "contact_strains_percent": [0.6, 0.6], "area_angstrom2": 61.6, "formula": "Be74Fe32Ga56N64", "electron_barrier_eV": 0.43, "hole_barrier_eV": 2.72, "interface_energy_J_per_m2": 1.05, "rough_electron_barrier_at_the_opposite_face_eV": 1.42, "k_mesh": [4, 4, 1], "largest_force_eV_per_angstrom": 1.295, "relaxation_settled": false, "thickest_mixed_layer_angstrom": 2.9, "contact_atoms": 106, "contact_atoms_over_3.6_angstrom_from_the_semiconductors": 64, "structure_from_the_learned_potential": {"lattice_angstrom": [[-1.594, 8.284, 0.0], [-6.377, -5.523, 0.0], [0.541, 1.233, 37.256]], "species": ["Be", "Be", "Be", "Be", "Be", "Be", "Be", "Be", "Be", "Be", "Be", "Be", "Fe", "Fe", "Fe", "Be", "Fe", "Fe", "Be", "Fe", "Be", "Be", "Fe", "Fe", "N", "Be", "Be", "Be", "Be", "Be", "Be", "Be", "Be", "N", "N", "N", "N", "N", "N", "N", "Ga", "Ga", "Ga", "Ga", "Ga", "Ga", "Be", "N", "N", "N", "N", "N", "N", "N", "Ga", "Ga", "Ga", "Ga", "Ga", "Ga", "Ga", "N", "N", "N", "N", "N", "N", "N", "Ga", "Ga", "Ga", "Ga", "Ga", "Ga", "Ga", "N", "N", "N", "N", "N", "N", "N", "Ga", "Ga", "Ga", "Ga", "Ga", "Ga", "Ga", "N", "N", "N", "N", "N", "N", "N", "Ga", "Ga", "Ga", "Ga", "Ga", "Ga", "Ga", "N", "N", "N", "N", "N", "N", "N", "Ga", "Ga", "Ga", "Ga", "Ga", "Ga", "Ga", "N", "N", "N", "N", "N", "N", "N", "Ga", "Ga", "Ga", "Ga", "Ga", "Ga", "Ga", "Ga", "Ga", "N", "Ga", "N", "N", "N", "N", "N", "Ga", "Ga", "Ga", "Ga", "N", "Be", "Be", "Be", "Be", "N", "N", "N", "N", "N", "Be", "Be", "Be", "N", "N", "Be", "Be", "Be", "Be", "Be", "Be", "Ga", "Fe", "Fe", "Fe", "Be", "Fe", "Be", "Be", "Be", "Fe", "Fe", "Fe", "Fe", "Be", "Be", "Be", "Be", "Be", "Be", "Be", "Be", "Be", "Be", "Be", "Be", "Fe", "Fe", "Fe", "Fe", "Be", "Be", "Be", "Be", "Fe", "Fe", "Fe", "Fe", "Be", "Be", "Be", "Be", "Be", "Be", "Be", "Be", "Be", "Be", "Be", "Be", "Fe", "Fe", "Fe", "Fe", "Be", "Be", "Be", "Be", "Fe", "Fe", "Fe", "Fe"], "cartesian_positions_angstrom": [[-2.995, 2.61, -15.798], [-0.946, 1.884, -15.77], [-1.358, 4.029, -15.753], [-5.353, -4.341, -15.688], [-3.738, -2.905, -15.671], [-4.952, 3.25, -15.669], [-4.594, 1.25, -15.656], [-1.756, 6.051, -15.656], [-0.539, -0.111, -15.638], [-2.189, -1.527, -15.634], [-4.133, -0.859, -15.625], [-6.203, -0.13, -15.597], [-5.784, -2.233, -14.422], [-2.571, 0.656, -14.435], [-3.393, 4.564, -14.356], [-1.709, 2.821, -14.03], [-6.524, 1.903, -14.002], [-3.949, 2.378, -13.881], [-5.706, 4.158, -13.829], [-6.5, -4.227, -13.816], [-4.936, 0.021, -13.786], [-2.688, 7.239, -13.795], [-1.134, 5.026, -13.804], [-3.386, -1.843, -13.776], [-1.55, 6.618, -12.767], [-3.069, 5.813, -12.313], [-3.166, -0.226, -12.289], [-2.75, 3.454, -12.262], [-4.942, -2.729, -12.23], [-5.128, 2.587, -12.182], [-6.552, 0.504, -12.112], [-7.783, 2.66, -12.116], [-0.955, 2.035, -11.964], [-1.883, 2.889, -10.978], [-3.218, -0.011, -10.704], [-3.22, 5.564, -10.703], [-4.951, -2.815, -10.624], [-4.881, 2.782, -10.625], [-6.395, 0.061, -10.59], [-6.393, -5.343, -10.531], [-4.831, 4.657, -10.074], [-3.26, 1.829, -10.081], [-1.616, 4.617, -10.07], [-4.834, -0.946, -10.048], [-1.594, -0.852, -10.007], [-6.437, 1.888, -9.891], [-6.052, -3.851, -9.795], [-6.346, -3.686, -8.164], [-3.183, 1.842, -8.138], [-1.599, 4.586, -8.129], [-4.783, 4.613, -8.117], [-4.785, -0.917, -8.099], [-1.598, -0.916, -8.075], [-6.383, 1.848, -7.995], [-1.563, 2.74, -7.508], [-4.788, -2.759, -7.46], [-3.188, 5.519, -7.464], [-3.2, 0.004, -7.456], [-4.762, 2.78, -7.448], [-6.383, -0.016, -7.445], [-0.018, 0.033, -7.428], [-4.78, -2.761, -5.509], [-6.381, -0.007, -5.5], [-3.191, 0.004, -5.509], [-4.772, 2.765, -5.503], [-0.005, 0.007, -5.488], [-1.589, 2.757, -5.54], [-3.186, 5.521, -5.514], [-6.376, -3.674, -4.866], [-1.596, 4.593, -4.872], [-4.782, -0.92, -4.867], [-6.375, 1.842, -4.872], [-1.596, -0.921, -4.868], [-3.179, 1.844, -4.871], [-4.78, 4.605, -4.867], [-6.377, -3.682, -2.917], [-1.594, 4.602, -2.917], [-4.783, -0.92, -2.917], [-6.377, 1.841, -2.917], [-1.594, -0.92, -2.917], [-3.188, 1.841, -2.917], [-4.783, 4.602, -2.917], [-4.783, -2.761, -2.277], [-6.377, 0.0, -2.277], [-3.188, 0.0, -2.277], [-4.783, 2.761, -2.277], [0.0, 0.0, -2.277], [-1.594, 2.761, -2.277], [-3.188, 5.522, -2.277], [-4.783, -2.761, -0.32], [-6.377, 0.0, -0.32], [-3.188, 0.0, -0.32], [-4.783, 2.761, -0.32], [0.0, 0.0, -0.32], [-1.594, 2.761, -0.32], [-3.188, 5.522, -0.32], [-6.377, -3.682, 0.32], [-1.594, 4.602, 0.32], [-4.783, -0.92, 0.32], [-6.377, 1.841, 0.32], [-1.594, -0.92, 0.32], [-3.188, 1.841, 0.32], [-4.783, 4.602, 0.32], [-6.377, -3.682, 2.277], [-1.594, 4.602, 2.277], [-4.783, -0.92, 2.277], [-6.377, 1.841, 2.277], [-1.594, -0.92, 2.277], [-3.188, 1.841, 2.277], [-4.783, 4.602, 2.277], [-4.783, -2.761, 2.917], [-6.377, 0.0, 2.917], [-3.188, 0.0, 2.917], [-4.783, 2.761, 2.917], [0.0, 0.0, 2.917], [-1.594, 2.761, 2.917], [-3.188, 5.522, 2.917], [-4.784, -2.766, 4.897], [-6.375, 0.003, 4.942], [-3.181, -0.001, 4.902], [-4.784, 2.758, 4.894], [-0.002, 0.013, 4.899], [-1.592, 2.754, 4.923], [-3.198, 5.528, 4.927], [-6.364, -3.681, 5.548], [-1.605, 4.597, 5.25], [-4.755, -0.939, 5.499], [-6.383, 1.873, 5.503], [-1.581, -0.899, 5.531], [-3.202, 1.836, 5.522], [-4.8, 4.589, 5.519], [-3.186, -0.001, 8.107], [-4.783, 2.744, 8.112], [-4.785, -0.928, 7.486], [-6.352, 0.001, 7.956], [-6.38, -3.675, 7.521], [-1.57, -0.923, 7.503], [-3.191, 1.854, 7.476], [-4.804, 4.584, 7.486], [-6.391, 1.837, 7.501], [-4.794, -2.756, 8.16], [0.012, 0.008, 8.174], [-1.61, 2.691, 8.236], [-3.299, 5.56, 8.148], [-1.586, 4.632, 8.294], [-4.824, 4.359, 10.332], [-3.438, 1.556, 10.32], [-6.381, 1.872, 10.425], [-1.792, 5.094, 9.95], [-1.623, 2.125, 10.075], [-4.586, -2.858, 10.079], [-4.834, 2.596, 10.082], [-6.287, -5.449, 10.226], [-3.461, 5.492, 10.173], [-6.256, -3.632, 10.501], [-1.574, 0.475, 10.341], [-3.2, -1.634, 10.415], [-3.098, -0.053, 10.034], [-6.965, 0.355, 10.763], [-1.866, 6.952, 11.326], [-5.888, -0.369, 11.724], [-4.916, -2.416, 11.627], [-4.933, 2.701, 11.788], [-3.381, 5.202, 11.816], [-7.156, 3.268, 11.907], [-1.783, 2.742, 11.863], [-2.825, -0.724, 13.125], [-6.718, 1.246, 12.881], [-6.125, -3.317, 13.085], [-3.584, -3.032, 13.221], [-3.569, 3.535, 13.156], [-4.328, 1.243, 13.219], [-1.217, 4.38, 13.241], [-0.562, -0.038, 13.311], [-5.101, -1.041, 13.602], [-5.967, 3.17, 13.903], [-2.848, 6.023, 13.777], [-2.068, 1.636, 13.961], [-5.62, 1.046, 14.975], [-4.856, -3.041, 14.996], [-3.223, -1.689, 15.034], [-3.631, 0.306, 15.025], [-7.59, 1.745, 15.006], [-7.171, -0.242, 15.025], [-1.671, -0.34, 15.076], [-6.766, -2.334, 14.996], [-6.399, -4.392, 15.048], [-4.354, 4.515, 15.044], [-3.986, 2.481, 15.05], [-2.428, 3.881, 15.02], [-6.01, 3.141, 16.229], [-2.82, 5.924, 16.269], [-5.202, -0.985, 16.26], [-2.024, 1.749, 16.247], [-0.411, -0.071, 16.68], [-3.63, -2.845, 16.668], [-1.216, 4.069, 16.656], [-4.422, 1.298, 16.667], [-6.011, -3.299, 17.089], [-2.817, -0.531, 17.099], [-6.798, 0.868, 17.069], [-3.614, 3.6, 17.094], [-5.238, 2.254, 18.316], [-2.047, 5.028, 18.292], [-4.439, -1.884, 18.311], [-1.249, 0.877, 18.325], [-7.164, 2.928, 18.327], [-3.974, 5.69, 18.312], [-6.36, -1.21, 18.288], [-3.185, 1.543, 18.322], [-5.623, 4.258, 18.312], [-2.428, 7.026, 18.329], [-4.827, 0.12, 18.318], [-1.635, 2.88, 18.298], [-6.0, -3.299, 19.527], [-2.822, -0.524, 19.549], [-6.797, 0.861, 19.528], [-3.626, 3.593, 19.523], [-0.426, -0.06, 19.979], [-3.607, -2.841, 19.955], [-1.208, 4.086, 19.905], [-4.435, 1.296, 19.979], [-6.0, 3.144, 20.35], [-2.82, 5.916, 20.38], [-5.197, -0.992, 20.384], [-2.034, 1.766, 20.373]]}, "structure_relaxed_in_r2scan": {"lattice_angstrom": [[-1.594, 8.284, 0.0], [-6.377, -5.523, 0.0], [0.595, 1.73, 37.67]], "species": ["Be", "Be", "Be", "Be", "Be", "Be", "Be", "Be", "Be", "Be", "Be", "Be", "Fe", "Fe", "Fe", "Be", "Fe", "Fe", "Be", "Fe", "Be", "Be", "Fe", "Fe", "N", "Be", "Be", "Be", "Be", "Be", "Be", "Be", "Be", "N", "N", "N", "N", "N", "N", "N", "Ga", "Ga", "Ga", "Ga", "Ga", "Ga", "Be", "N", "N", "N", "N", "N", "N", "N", "Ga", "Ga", "Ga", "Ga", "Ga", "Ga", "Ga", "N", "N", "N", "N", "N", "N", "N", "Ga", "Ga", "Ga", "Ga", "Ga", "Ga", "Ga", "N", "N", "N", "N", "N", "N", "N", "Ga", "Ga", "Ga", "Ga", "Ga", "Ga", "Ga", "N", "N", "N", "N", "N", "N", "N", "Ga", "Ga", "Ga", "Ga", "Ga", "Ga", "Ga", "N", "N", "N", "N", "N", "N", "N", "Ga", "Ga", "Ga", "Ga", "Ga", "Ga", "Ga", "N", "N", "N", "N", "N", "N", "N", "Ga", "Ga", "Ga", "Ga", "Ga", "Ga", "Ga", "Ga", "Ga", "N", "Ga", "N", "N", "N", "N", "N", "Ga", "Ga", "Ga", "Ga", "N", "Be", "Be", "Be", "Be", "N", "N", "N", "N", "N", "Be", "Be", "Be", "N", "N", "Be", "Be", "Be", "Be", "Be", "Be", "Ga", "Fe", "Fe", "Fe", "Be", "Fe", "Be", "Be", "Be", "Fe", "Fe", "Fe", "Fe", "Be", "Be", "Be", "Be", "Be", "Be", "Be", "Be", "Be", "Be", "Be", "Be", "Fe", "Fe", "Fe", "Fe", "Be", "Be", "Be", "Be", "Fe", "Fe", "Fe", "Fe", "Be", "Be", "Be", "Be", "Be", "Be", "Be", "Be", "Be", "Be", "Be", "Be", "Fe", "Fe", "Fe", "Fe", "Be", "Be", "Be", "Be", "Fe", "Fe", "Fe", "Fe"], "cartesian_positions_angstrom": [[-3.014, 2.4, -15.87], [-0.96, 1.72, -15.876], [-1.391, 3.832, -15.832], [-5.375, -4.488, -15.825], [-3.751, -3.096, -15.793], [-4.96, 3.084, -15.802], [-4.579, 1.049, -15.825], [-1.768, 5.861, -15.843], [-0.568, -0.3, -15.806], [-2.187, -1.726, -15.776], [-4.153, -1.044, -15.803], [-6.195, -0.34, -15.785], [-5.744, -2.379, -14.503], [-2.562, 0.327, -14.516], [-3.394, 4.441, -14.425], [-1.796, 2.593, -14.138], [-6.544, 1.723, -14.448], [-4.135, 2.104, -13.871], [-5.749, 3.988, -13.946], [-6.538, -4.513, -13.866], [-4.952, -0.123, -13.938], [-2.564, 6.93, -13.956], [-1.093, 4.891, -13.798], [-3.356, -1.967, -13.723], [-1.474, 6.586, -12.74], [-2.886, 5.712, -12.285], [-3.338, 0.25, -12.323], [-2.747, 3.351, -12.379], [-5.106, -3.088, -12.235], [-5.0, 2.769, -12.11], [-6.375, 0.548, -12.191], [-7.901, 2.596, -12.028], [-1.034, 2.018, -12.058], [-1.893, 2.887, -11.005], [-3.239, 0.012, -10.733], [-3.226, 5.594, -10.69], [-4.951, -2.847, -10.644], [-4.892, 2.81, -10.541], [-6.373, 0.063, -10.639], [-6.394, -5.397, -10.458], [-4.824, 4.678, -10.05], [-3.263, 1.854, -10.062], [-1.602, 4.616, -10.111], [-4.838, -0.965, -10.098], [-1.633, -0.849, -10.009], [-6.434, 1.858, -9.877], [-6.062, -3.868, -9.8], [-6.348, -3.684, -8.157], [-3.184, 1.845, -8.111], [-1.599, 4.59, -8.141], [-4.783, 4.623, -8.086], [-4.787, -0.923, -8.113], [-1.619, -0.91, -8.059], [-6.382, 1.837, -7.969], [-1.564, 2.746, -7.516], [-4.791, -2.753, -7.464], [-3.185, 5.524, -7.472], [-3.214, 0.003, -7.46], [-4.768, 2.783, -7.45], [-6.381, -0.027, -7.457], [-0.024, 0.026, -7.446], [-4.782, -2.759, -5.503], [-6.381, -0.008, -5.499], [-3.196, 0.003, -5.502], [-4.775, 2.765, -5.496], [-0.009, 0.008, -5.49], [-1.589, 2.757, -5.536], [-3.183, 5.521, -5.509], [-6.377, -3.675, -4.874], [-1.596, 4.593, -4.879], [-4.786, -0.921, -4.871], [-6.379, 1.842, -4.884], [-1.598, -0.921, -4.877], [-3.181, 1.844, -4.879], [-4.781, 4.606, -4.876], [-6.377, -3.682, -2.917], [-1.594, 4.602, -2.917], [-4.783, -0.92, -2.917], [-6.377, 1.841, -2.917], [-1.594, -0.92, -2.917], [-3.188, 1.841, -2.917], [-4.783, 4.602, -2.917], [-4.783, -2.761, -2.277], [-6.377, 0.0, -2.277], [-3.188, 0.0, -2.277], [-4.783, 2.761, -2.277], [0.0, 0.0, -2.277], [-1.594, 2.761, -2.277], [-3.188, 5.522, -2.277], [-4.783, -2.761, -0.32], [-6.377, 0.0, -0.32], [-3.188, 0.0, -0.32], [-4.783, 2.761, -0.32], [0.0, 0.0, -0.32], [-1.594, 2.761, -0.32], [-3.188, 5.522, -0.32], [-6.377, -3.682, 0.32], [-1.594, 4.602, 0.32], [-4.783, -0.92, 0.32], [-6.377, 1.841, 0.32], [-1.594, -0.92, 0.32], [-3.188, 1.841, 0.32], [-4.783, 4.602, 0.32], [-6.377, -3.682, 2.277], [-1.594, 4.602, 2.277], [-4.783, -0.92, 2.277], [-6.377, 1.841, 2.277], [-1.594, -0.92, 2.277], [-3.188, 1.841, 2.277], [-4.783, 4.602, 2.277], [-4.783, -2.761, 2.917], [-6.377, 0.0, 2.917], [-3.188, 0.0, 2.917], [-4.783, 2.761, 2.917], [0.0, 0.0, 2.917], [-1.594, 2.761, 2.917], [-3.188, 5.522, 2.917], [-4.784, -2.74, 4.87], [-6.395, 0.003, 4.881], [-3.19, 0.008, 4.873], [-4.799, 2.761, 4.865], [-0.005, -0.003, 4.866], [-1.594, 2.762, 4.878], [-3.188, 5.53, 4.879], [-6.366, -3.686, 5.506], [-1.608, 4.597, 5.507], [-4.784, -0.903, 5.514], [-6.392, 1.849, 5.521], [-1.594, -0.904, 5.52], [-3.205, 1.85, 5.503], [-4.791, 4.597, 5.495], [-3.199, 0.052, 8.112], [-4.799, 2.731, 8.121], [-4.785, -0.883, 7.48], [-6.376, 0.01, 8.14], [-6.355, -3.689, 7.445], [-1.597, -0.879, 7.481], [-3.208, 1.865, 7.444], [-4.817, 4.576, 7.438], [-6.404, 1.852, 7.485], [-4.777, -2.73, 8.068], [0.001, 0.02, 8.169], [-1.599, 2.752, 8.086], [-3.248, 5.547, 8.04], [-1.644, 4.611, 7.421], [-4.777, 4.378, 10.234], [-4.057, 1.192, 10.675], [-6.553, 1.793, 10.392], [-1.827, 5.085, 10.229], [-1.331, 2.434, 9.934], [-4.486, -2.772, 9.979], [-4.97, 2.587, 10.091], [-6.374, -5.418, 10.251], [-3.428, 5.447, 9.998], [-6.13, -3.274, 10.395], [-1.556, 0.789, 10.239], [-3.112, -1.604, 10.287], [-3.056, 0.058, 10.07], [-6.708, 0.165, 10.025], [-2.107, 7.329, 11.626], [-6.274, -0.277, 11.499], [-4.654, -2.475, 11.572], [-5.027, 2.842, 11.734], [-3.463, 5.466, 11.673], [-7.231, 3.483, 11.763], [-1.856, 2.949, 11.686], [-2.787, -0.366, 12.791], [-6.731, 1.381, 13.02], [-6.121, -2.975, 13.046], [-3.469, -2.63, 13.246], [-3.568, 3.829, 13.13], [-4.357, 1.564, 13.23], [-1.2, 4.543, 13.199], [-0.436, 0.268, 13.399], [-5.169, -0.685, 13.624], [-5.976, 3.512, 13.732], [-2.752, 6.276, 13.707], [-2.007, 2.017, 13.871], [-5.59, 1.392, 15.049], [-4.8, -2.743, 15.016], [-3.167, -1.362, 15.01], [-3.588, 0.656, 15.022], [-7.528, 2.076, 15.083], [-7.15, 0.058, 15.028], [-1.617, -0.009, 15.108], [-6.757, -2.055, 15.047], [-6.369, -4.09, 15.1], [-4.354, 4.816, 15.072], [-3.963, 2.782, 15.08], [-2.399, 4.165, 15.047], [-5.967, 3.475, 16.358], [-2.781, 6.231, 16.355], [-5.167, -0.682, 16.336], [-1.982, 2.08, 16.387], [-0.383, 0.242, 16.776], [-3.582, -2.508, 16.74], [-1.182, 4.395, 16.74], [-4.376, 1.613, 16.749], [-5.96, -2.977, 17.174], [-2.788, -0.223, 17.162], [-6.762, 1.162, 17.163], [-3.575, 3.929, 17.172], [-5.193, 2.564, 18.46], [-1.999, 5.329, 18.45], [-4.39, -1.577, 18.457], [-1.207, 1.183, 18.462], [-7.132, 3.237, 18.468], [-3.945, 5.993, 18.458], [-6.338, -0.904, 18.455], [-3.154, 1.856, 18.458], [-5.58, 4.586, 18.448], [-2.388, 7.347, 18.467], [-4.785, 0.447, 18.455], [-1.592, 3.208, 18.46], [-5.961, -2.974, 19.74], [-2.785, -0.219, 19.743], [-6.767, 1.165, 19.749], [-3.58, 3.923, 19.748], [-0.398, 0.256, 20.167], [-3.572, -2.527, 20.162], [-1.186, 4.393, 20.147], [-4.379, 1.62, 20.164], [-5.971, 3.454, 20.585], [-2.785, 6.238, 20.565], [-5.163, -0.672, 20.55], [-1.987, 2.07, 20.554]]}}], "notes_on_the_results": {"notes": ["in cell 1 the two interfaces together hold much more N than the semiconductor's formula gives, as the search could add and remove atoms; a real contact with less N to draw on could have another barrier", "the relaxation of cell 1 stopped before it had settled, so those values aren't a fully relaxed interface's", "in its cell the two crystals have mixed, so the interface isn't abrupt: the barrier there is that of the mixed layer found, and not of the contact's own crystal and face, and the interface energy includes the heat of that reaction, as far as this thin cell and short search let it go", "the search could add or remove atoms at the chemical potentials given, as if from a reservoir, and the interface energy includes what that gained; had the two crystals been their only source, with pure elements left over, the same cells would give 1.95 J/m², or less if those elements reacted in turn"]}, "run_times": ["structure search with the learned potential PET-MAD (226 atoms): 2,058 s on 16 vCPUs (AMD EPYC).", "r²SCAN relaxation in our DFT code (226 atoms): 3,403 s on 16 vCPUs (Intel Xeon).", "r²SCAN single point in our DFT code (226 atoms): 2,644 s on 60 vCPUs (Intel Xeon)."]}